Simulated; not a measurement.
{"material": "amorphous SiO₂/largely crystalline HfO₂ with an oxide layer of 75% V and 25% Zr", "family": "dipole layers between amorphous silica and largely crystalline hafnia", "design": {"dopant": "Zr", "codopant": "V", "share": 75}, "added_cations_1e14_per_cm2": {"V": 5.44, "Zr": 1.81}, "method": "Learned potentials made this structure. NEP89 quenched the two films, and PET-MAD relaxed them, and then, with every mass set to 25 u, melted the middle of the stack at 5000 K, held it at 3200 K for 4.5 ps, cooled it to 1400 K in 9 ps and then to 100 K, and relaxed it. r²SCAN in our DFT code at 500 eV (PAW, Γ point, dipole correction) then relaxed it for up to 12 steps, towards 0.12 eV/Å. Atoms tagged 0 stayed where the potentials put them, and those tagged 2 moved as one body. The undoped stacks' and crystalline oxides' values were calculated beforehand in our DFT code, with the same PAW files. A threshold shift is the vacuum step of a blank, which is the same stack with a layer of HfO₂, less this stack's.", "check_against_measurements": {"summary": "This method missed its check against measured shifts twice. At first, against the stack with no layer, only three of La, Al, Y, Mg and Sc had the right sign, where four were asked. The blank was brought in after that, and Ti, Ta, Sr and three lanthanides were tried, the last with Y standing in for them in the melt. Differences between layers were then 0.32 V off (root mean square), where 0.25 was allowed and predicting no change gives 0.44. Against the blank, ten of the 11 shifts were too negative, and two of the three measured as positive weren't reproduced. The most negative shift was about twice the largest reported for it, and for the four new elements with negative measured shifts, differences were no better than predicting none. So the check supports a large change's direction, and not its size. Most measured doses are unknown, and two values are inferred from abstracts. The other elements, and the gap, thickness and energy, are unchecked.", "properties": {"threshold shift": {"bar": "missed, with differences between layers 0.32 V off, where 0.25 was allowed and predicting no change gives 0.44, and two of three measured positive shifts not reproduced", "least_change_taken_as_resolved": "0.75 V"}}}, "limits": "There is no silicon channel, gate metal or fixed charge, and the layer was put at the interface by hand. The potentials have no explicit long-range electrostatics. PET-MAD's energies favour large dipoles more than r²SCAN's do, so it probably exaggerates differences between layers. The slab's free faces can set its gap. The melt's height is fixed by an assumed volume for each oxide, which the added thickness mostly repeats.", "zero_of_the_shifts": "The blank only adds HfO₂ to HfO₂, which should shift nothing, yet its vacuum step lies 0.26 ± 0.05 V from that of the stack with no layer, for an unknown cause. So the zero of these shifts is unsure by about that much, and those from the blank were mostly more negative than the measured ones. This layer's mean shift is negative from the blank and positive from the stack with no layer, so the calculation doesn't show which way it moves a threshold.", "cells": 125, "threshold_shift_V": {"mean": -0.141, "standard_error": 0.065}, "added_thickness_angstrom": {"mean": 3.387, "standard_error": 0.026}, "slab_gap_r2SCAN_plus_HSE06_opening_eV": {"mean": 3.131, "standard_error": 0.039}, "energy_per_cation_from_crystalline_oxide_eV": {"mean": -0.094, "standard_error": 0.031}, "single_cells_shifts_V": [-0.31, -0.31, 0.82, -0.15, 0.82, 0.05, -0.64, -0.08, 0.56, -0.65, -0.04, -0.82, -1.03, -0.07, 0.55, -1.55, -0.21, -0.28, -0.43, -0.49, 0.64, 0.02, -1.03, -1.73, 0.11, -0.22, -0.55, -0.49, 0.63, 0.18, -1.52, -0.98, 1.63, 0.09, -0.71, -0.42, 0.4, 0.56, -0.51, 0.02, 0.62, -1.0, 0.2, 0.21, -0.18, 0.58, 0.56, 0.36, 0.66, 0.52, -0.71, 0.29, 0.09, 1.36, 0.72, 0.02, -0.16, 0.3, -1.31, 0.29, -0.07, 0.15, 0.34, -0.64, -1.66, 0.29, -0.99, -0.79, -0.42, 1.15, 2.15, -0.0, -0.6, -1.25, 0.01, -0.02, -0.5, -0.15, -0.65, -0.71, -1.41, 1.04, -0.15, -0.97, 0.24, 0.62, 0.05, -0.79, -0.55, -0.36, 1.19, 0.19, -0.12, -0.56, -0.08, -0.44, -0.14, -1.26, -1.2, -0.88, -0.23, -0.69, 0.26, -1.09, -0.37, 0.08, -1.1, -0.94, -0.31, -0.54, 0.51, -0.85, -0.26, 0.78, 0.22, 0.25, -1.68, 0.34, 0.27, 1.05, 0.16, -0.88, 0.43, 1.54, 0.06], "report": "Means over 125 cells, each ± its standard error. Learned potentials melted, quenched and relaxed them, and r²SCAN relaxed their middles further.\nLeft out: 3 because the gap was under 0.2 eV.\nThreshold shift from the blank: −0.14 ± 0.06 V. Single cells scatter by 0.73 V, with quartiles of −0.64, −0.12 and +0.29 V.\nThat is a dipole of −0.05 ± 0.02 D for each added cation, counted positive where the hafnia's side is positive.\nFrom the stack with no layer, the shift would be +0.13 ± 0.07 V. The check against measurements didn't settle which zero is better. The two zeros give opposite signs here.\nFormal ionic charges on the same atoms, with no electronic screening, would give −0.65 ± 0.37 V from the blank.\nIn 3 of the cells, HSE06 at fixed atoms moves the shift by +0.03 ± 0.04 V. That isn't included.\nNo measured shift was compared for V.\nNo measured shift was compared for Zr.\nV: effective coordination number 3.9, with V–O bonds of 1.72 Å. Of its oxygens, 18% also bind Si and 52% Hf. Its depths have a standard deviation of 1.9 Å.\nZr: effective coordination number 5.2, with Zr–O bonds of 2.07 Å. Of its oxygens, 22% also bind Si and 49% Hf. Its depths have a standard deviation of 2.0 Å.\nAgainst the stack with no layer, Si–O–Si bridges change by +0.3 ± 0.2 a cell, and oxygens on just one Si by −0.6 ± 0.3. Against the blank, whose HfO₂ itself opens about two bridges, they change by +2.4 ± 0.2 and −4.7 ± 0.3.\nThickness added to the stack with no layer: +3.39 ± 0.03 Å. The melt was held 3.21 Å taller, by an assumed 44.2 Å³ for each added cation with its oxygen, so this thickness mostly repeats an input.\nGap of the whole slab: 3.13 ± 0.04 eV, against 5.09 in the blank. It is r²SCAN's mean of 1.95 eV, plus the 1.18 eV that HSE06 adds in 3 of the cells.\nIn r²SCAN the highest filled state lies 95% on O, with 45% in the two unmelted outer layers. In r²SCAN the lowest empty state lies 72% on V, 25% on O, with 1% in the two unmelted outer layers. A state's shares are as our DFT code divides it among the atoms, and another division would give other shares.\nEnergy to take in a cation from V₂O₅ (space group 59, relaxed in r²SCAN in VASP) and ZrO₂ (space group 14, relaxed in r²SCAN in VASP): −0.09 ± 0.03 eV. It includes what the fast quench leaves in the glass.\nr²SCAN's root mean square force on the melted atoms was 0.18 eV/Å before it relaxed them. The largest force left in a cell has a median of 0.10 eV/Å, and is at most 1.35.", "run_times": ["melt and quench of 2 cells with the learned potential PET-MAD, 64 runs (171 atoms): 2,370 to 6,006 s each on 4 vCPUs (AMD EPYC, Intel Xeon).", "r²SCAN relaxation in our DFT code, 128 runs (171 atoms): 114 to 1,258 s each on 16 vCPUs (AMD EPYC, Intel Xeon).", "HSE06 single point in our DFT code, 3 runs (171 atoms): 1,173 to 1,382 s each on 16 vCPUs (Intel Xeon)."]}